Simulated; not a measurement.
{"property": "hyperfine couplings of a paramagnetic defect, as ESR and ENDOR would see them", "host": "rutile TiO₂", "formula": "TiO2", "defect": "Co on a site of Ti", "symbol": "Co_Ti", "charge": -2, "spin_S": "3/2", "method": "Every coupling is calculated by DFT, and not measured, in the plane-wave PAW program VASP 6.6.1 (a patched build), with the tensors as in Szász, Hornos, Marsman and Gali (Phys. Rev. B 88, 075202). Each is under its method's name: the screened hybrid HSE06; DD-PBE0, an unscreened hybrid with a share of 1/ε∞ = 0.143 of exact exchange (with ε∞ from r²SCAN in our DFT code); the meta-GGA r²SCAN; or the GGA PBEsol. With less exact exchange a trapped carrier tends to spread further. The cell has 144 sites, on r²SCAN's lattice from our DFT code, with the Γ point alone, a cutoff of 400 eV and the PAW files Co_pv, O and Ti_sv. The starting structure and the spin came from an earlier search over sites, shapes and spins, in r²SCAN and HSE06 in our DFT code. HSE06 relaxed it at that spin, aiming at forces under 0.05 eV/Å. Each method was then made self-consistent at that one structure and spin, from HSE06's orbitals. The contact term includes VASP's perturbative term for the core's polarisation at Co and O, which VASP finds with a GGA's potential in every method. No zero-field splitting is given, since this method can't give one for spins on heavier atoms or on separate anions. The calculation is scalar-relativistic, with no spin–orbit coupling, and so has no g shift and no orbital term. It has no vibrations either. Nuclear spins, moments and abundances are from EasySpin's table, after Stone (IAEA INDC(NDS)-0658 and 0650).", "lab_check": "For transition-metal guests' own nuclei, the method missed its check against 28 measured couplings: HSE06's median error in a coupling's size was 39%, with 8 within 30%. DD-PBE0's was 39%, r²SCAN's 51% and PBEsol's 48%. Even the 16 d³ and d⁵ ions of V to Fe, which have little orbital moment, were all too small in size in HSE06, by 30 to 57%. The 5 d⁷ and d⁸ ions of Co, Ni and Cu, whose orbital term is left out, were all too large, by 15 to 216%. For nuclei other than transition-metal guests' own, the method passed its check against 73 measured couplings of 45 centres: HSE06's median error in a coupling's size was 7%, with 65 within 30%. DD-PBE0's was 7%, r²SCAN's 10% and PBEsol's 19%. HSE06's median error in 16 measured quadrupole couplings' sizes was 8%, and 58 of 71 centres had the point group of their source's model. Signs weren't checked, and many of the measured values were read from abstracts or from others' tables. Another 8 measured centres have no finished calculation.", "known_error": "In tests in HSE06 on a few centres, the largest coupling of the atom with the most spin changed by up to 7% in a cell twice as large (5 centres, in SiC, AlN, Si₃N₄ and HfO₂), by up to 3% with a higher cutoff and finer grids (9 centres), and by under 1% when relaxed further (10). In the first two of those tests, weaker couplings changed by up to 11% and 6%. All of those were at the Γ point. For five more centres in smaller cells of InGaZnO₄, In₂O₃ and ZnO, three of them at a mean-value point, the higher cutoff and finer grids changed none by over 4%. In narrower gaps the spin reaches further, and the errors are larger: for Se⁺ in Si, in PBEsol, 512 sites on a mesh changed the nearest Si's coupling by about 20%, and a weaker one by over a factor of two. Each PAW file was tested on a few small radicals or free ions, against all-electron X2C in PySCF in the same functional, with the coupling's operator by our own code. Each isotope below has VASP's error in a for the worst test with s-like spin, and for the worst with pure p or d spin, whose a comes from polarisation alone, where there was such a test. Those errors are percentages of the all-electron HSE06 value, and a positive one lies on the side away from zero. With p or d spin, much of r²SCAN's and PBEsol's difference from HSE06 in a is this error in the core's treatment, so b and the atoms' spins compare the functionals more fairly. The field gradients weren't tested in that way. Quadrupole couplings of B, Zn, Ga, Ge and In may be somewhat off. Searching 47 defects again, with three times the random moves, found a state that was over 0.1 eV lower at 5 of their 154 stable charges (3%), all in oxides.", "definitions": "Couplings are for H = S·A·I, with the state's whole spin S, and include the sign of the isotope's magnetic moment. The isotropic part a is the contact term. The axial part b is half of the dipolar principal value of largest size, so an axial tensor has a + 2b along its axis and a − b across it. At g = 2, 28.0 MHz splits a line by 1 mT. Vzz is the electric field gradient's principal value of largest size, and η is |Vxx − Vyy|/|Vzz|. In the methods other than HSE06, b and Vzz are from the principal values whose axes lie nearest to HSE06's. An atom's spin is the net spin, in electrons, of all the space that is nearer to it than to any other atom, so a vacancy's is shared among its neighbours. The parts by angular momentum are those within its PAW sphere, which misses much of a diffuse orbital and can take in some of a neighbour's. Places are in Å from the defect's middle. They and the axes are in the Cartesian frame of the primitive cell below. A small v is a vacancy.", "notes": ["Spin lies in the d shell of Co. Except in high-spin d⁵ and octahedral d³, the missing orbital term can change its couplings by up to a factor of three, or even their sign."], "structure_in_HSE06": {"in_words": "One Co lies on a 6-fold site of Ti, with 6 O at 2.05 to 2.08 Å.", "atoms_as_element_x_y_z_spin": ["Co 0.00 0.00 0.00 2.72", "O -1.44 -1.45 0.00 0.03", "O 1.45 1.45 0.00 0.03", "O -0.94 0.94 1.60 0.03", "O -0.94 0.94 -1.59 0.03", "O 0.94 -0.94 1.59 0.03", "O 0.94 -0.94 -1.59 0.03"]}, "spin_on_all_atoms_by_element": {"HSE06": {"Co": 2.72, "O": 0.2, "Ti": 0.08}, "DD-PBE0": {"Co": 2.66, "O": 0.24, "Ti": 0.1}, "r²SCAN": {"Co": 2.64, "O": 0.26, "Ti": 0.1}, "PBEsol": {"Co": 2.5, "O": 0.37, "Ti": 0.14}}, "isotopes": {"⁵⁹Co": {"I": "7/2", "γ/2π_MHz/T": 10.077, "Q_barn": 0.42, "natural_abundance_percent": 100.0, "tests_on_radicals": {"with pure d spin": {"all_electron_a_in_HSE06_MHz": -307, "VASP's_error_percent": {"HSE06": 6, "r²SCAN": 34, "PBEsol": 7}}}}, "¹⁷O": {"I": "5/2", "γ/2π_MHz/T": -5.774, "Q_barn": -0.0256, "natural_abundance_percent": 0.038, "tests_on_radicals": {"with s-like spin": {"all_electron_a_in_HSE06_MHz": -275, "VASP's_error_percent": {"HSE06": 3, "r²SCAN": 15, "PBEsol": 6}}, "with pure p spin": {"all_electron_a_in_HSE06_MHz": -58.8, "VASP's_error_percent": {"HSE06": 5, "r²SCAN": 69, "PBEsol": 19}}, "VASP's_error_in_b_in_HSE06_percent": 2}}}, "about_the_shells": "No symmetry was imposed on the runs. The approximate point group has those of the crystal's operations that keep the nearby atoms within 0.07 Å (0.2 Å in a flexible network, if its bonds match), and the main spins and their couplings within 15%, in HSE06 or on a mesh if one was run. Spins and tensors are averaged over it, since the supercell and its k-point often have less symmetry than the defect. Where they split like nuclei by more than that, the group found is too low. A shell is the nuclei of one element that lie about as far from the defect's middle and whose principal values match within about 5% of the largest, by symmetry or by chance. Its values are their mean, and its place, neighbours and axis are those of one of them. Only the defect's own atoms, those with the most spin and the most strongly coupled are given, and none that lies nearly as close to the defect's image in the next cell. The values are for one frozen structure, whose spin can be gathered on fewer atoms than ESR finds. A real centre that hops or tunnels between like distortions shows their average, and one on another of the host's sites may differ.", "approximate_point_group": "D2h", "shells": [{"nucleus": "⁵⁹Co", "count": 1, "role": "the defect's own and the one with the most spin in HSE06", "place_Å": "0.00 0.00 0.00", "neighbours": "6 O at 2.05 to 2.08 Å", "spin_on_each_atom": {"HSE06": 2.721, "DD-PBE0": 2.657, "r²SCAN": 2.639, "PBEsol": 2.498}, "spin_in_its_sphere_in_HSE06": {"s": 0.006, "p": 0.011, "d": 2.696}, "isotropic_a_MHz": {"HSE06": -169, "DD-PBE0": -158, "r²SCAN": -148, "PBEsol": -139}, "core's_part_of_a_in_HSE06_MHz": -234, "axial_b_MHz": {"HSE06": -24.5, "DD-PBE0": -24.7, "r²SCAN": -21.2, "PBEsol": -25.3}, "principal_values_in_HSE06_MHz": [-218, -158, -132], "axis_of_b_in_HSE06": "0.00 0.00 1.00", "quadrupole_coupling_eQVzz/h_MHz": {"HSE06": -102, "DD-PBE0": -103, "r²SCAN": -92.7, "PBEsol": -104}, "η_in_HSE06": 0.17}, {"nucleus": "¹⁷O", "count": 4, "place_Å": "-0.94 0.94 1.60", "from_the_nearest_atom_with_the_most_spin_Å": 2.08, "neighbours": "2 Ti at 1.86 to 1.87 Å and 1 Co at 2.08 Å", "spin_on_each_atom": {"HSE06": 0.034, "DD-PBE0": 0.04, "r²SCAN": 0.043, "PBEsol": 0.056}, "spin_in_its_sphere_in_HSE06": {"s": 0.004, "p": 0.025}, "isotropic_a_MHz": {"HSE06": -12.4, "DD-PBE0": -12.4, "r²SCAN": -13.3, "PBEsol": -12.2}, "core's_part_of_a_in_HSE06_MHz": 1.36, "axial_b_MHz": {"HSE06": -2.25, "DD-PBE0": -2.39, "r²SCAN": -2.44, "PBEsol": -2.66}, "principal_values_in_HSE06_MHz": [-16.8, -10.4, -9.78], "axis_of_b_in_HSE06": "-0.44 0.44 0.78", "quadrupole_coupling_eQVzz/h_MHz": {"HSE06": 1.44, "DD-PBE0": 1.33, "r²SCAN": 1.28, "PBEsol": 1.14}, "η_in_HSE06": 0.81}, {"nucleus": "¹⁷O", "count": 2, "place_Å": "-1.44 -1.45 0.00", "from_the_nearest_atom_with_the_most_spin_Å": 2.05, "neighbours": "2 Ti at 1.87 to 1.88 Å and 1 Co at 2.05 Å", "spin_on_each_atom": {"HSE06": 0.025, "DD-PBE0": 0.03, "r²SCAN": 0.034, "PBEsol": 0.046}, "spin_in_its_sphere_in_HSE06": {"s": 0.004, "p": 0.013}, "isotropic_a_MHz": {"HSE06": -13.2, "DD-PBE0": -13.6, "r²SCAN": -14.1, "PBEsol": -13.9}, "core's_part_of_a_in_HSE06_MHz": 0.59, "axial_b_MHz": {"HSE06": -1.29, "DD-PBE0": -1.31, "r²SCAN": -1.33, "PBEsol": -1.34}, "principal_values_in_HSE06_MHz": [-15.8, -12.6, -11.3], "axis_of_b_in_HSE06": "0.71 0.71 0.00", "quadrupole_coupling_eQVzz/h_MHz": {"HSE06": -1.71, "DD-PBE0": -1.82, "r²SCAN": -1.82, "PBEsol": -2.06}, "η_in_HSE06": 0.51}, {"nucleus": "¹⁷O", "count": 2, "place_Å": "-3.20 -3.20 0.00", "from_the_nearest_atom_with_the_most_spin_Å": 4.53, "neighbours": "3 Ti at 1.95 to 1.97 Å", "spin_on_each_atom": {"HSE06": 0.002, "DD-PBE0": 0.002, "r²SCAN": 0.002, "PBEsol": 0.004}, "isotropic_a_MHz": {"HSE06": -0.18, "DD-PBE0": -0.21, "r²SCAN": -0.28, "PBEsol": -0.3}, "core's_part_of_a_in_HSE06_MHz": -0.01, "axial_b_MHz": {"HSE06": -0.18, "DD-PBE0": -0.2, "r²SCAN": -0.21, "PBEsol": -0.23}, "principal_values_in_HSE06_MHz": [-0.54, 0.05, -0.04], "axis_of_b_in_HSE06": "0.71 0.71 0.00", "quadrupole_coupling_eQVzz/h_MHz": {"HSE06": 1.59, "DD-PBE0": 1.34, "r²SCAN": 1.24, "PBEsol": 0.92}, "η_in_HSE06": 0.65}], "agreement_between_methods": {"about": "Each is against HSE06. The overlap is 1 − Σ|s − s′|/Σ(|s| + |s′|) over all atoms, and is 1 where their spins are the same. The counts and the mean are over the shells above that have a principal value of 5 MHz or more in HSE06, and the mean is of the changes' sizes, in the principal value whose axis lies nearest to that of HSE06's largest.", "DD-PBE0": {"overlap_of_the_atoms'_spins": 0.98, "shells_with_the_same_sign_of_a": "3 of 3", "same_strongest_shell": true, "mean_change_in_the_largest_principal_value_percent": 3}, "r²SCAN": {"overlap_of_the_atoms'_spins": 0.97, "shells_with_the_same_sign_of_a": "3 of 3", "same_strongest_shell": true, "mean_change_in_the_largest_principal_value_percent": 9}, "PBEsol": {"overlap_of_the_atoms'_spins": 0.92, "shells_with_the_same_sign_of_a": "3 of 3", "same_strongest_shell": true, "mean_change_in_the_largest_principal_value_percent": 7}}, "host_crystal": {"space_group": "P4_2/mnm", "primitive_cell_Å": ["0.0000 0.0000 2.9532", "4.5962 0.0000 0.0000", "0.0000 4.5962 0.0000"], "supercell_matrix": [[3, 0, 2], [-3, 2, 0], [-3, 0, 2]], "nearest_image_Å": 12.8}, "run_times": ["a rough start in PBEsol or PBEsol+U, an HSE06 relaxation, and the couplings in HSE06 and then in the three other methods, in VASP (144 atoms): 6,090 s on 16 vCPUs (AMD EPYC)."]}